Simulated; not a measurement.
{"formula": "Be3Al2Si6O18", "space_group": "P6/mcc", "property": "refractive index and optical absorption", "method": {"name": "r²SCAN by independent particles, moved to HSE06's gap, without excitons, local fields, phonons or spin–orbit coupling", "program": "dft", "known_error": "In our tests on 54 crystals with direct gaps over 1.2 eV, it missed the refractive index measured below the gap by 3% on average, while Abbe numbers were about a quarter too high, and absorption near the edge was often only half the measured."}, "notes": ["The onsets share the error of HSE06's gap. In our tests on 19 crystals other than halides to which it gave over 6 eV, HSE06 missed the measured gap, mostly an edge of absorption, by 0.65 eV on average, and was usually too narrow.", "The remaining notes are on the crystal's structure and ground state.", "The gap in r²SCAN is typically 20 to 30% too narrow, by our tests."], "structure": {"cell": {"a": 9.215, "c": 9.212}, "sites": [["Be", "6f", 0.5, 0, 0.25], ["Al", "4c", "1/3", "2/3", 0.25], ["Si", "12l", 0.1157, 0.3881, 0], ["O", "12l", 0.0738, 0.7633, 0], ["O", "24m", 0.1453, 0.4991, 0.1454]], "relaxed_in": "r²SCAN", "starting_structure": "a measured one from the Crystallography Open Database"}, "values": {"refractive_index_at_long_wavelengths": 1.54, "electronic_permittivity": 2.36, "refractive_index_at_589_nm": 1.54, "birefringence_at_long_wavelengths": 0.003, "birefringence_at_589_nm": 0.003, "abbe_number": 91, "onset_of_direct_absorption_at_1_per_μm_eV": 8.15, "onset_above_band_gap_eV": 0.92, "onset_of_direct_absorption_at_10_per_μm_eV": 9.27, "direct_absorption_at_589_nm_per_μm": 0, "efficiency_of_an_ideal_solar_cell_0.5_μm_thick_by_direct_absorption_percent": 0.0}, "measured": ["The measured refractive index is 1.563, for light polarised in the basal plane, for sodium light, by refractometry, on a single crystal (Flanigen et al., American Mineralogist, 1967).", "The measured birefringence is 0.003, for sodium light, by refractometry, on a single crystal (Flanigen et al., American Mineralogist, 1967).", "An index that is measured with visible or near-infrared light lies above its long-wavelength limit, and the more so the nearer the light is to the gap.", "Measured: refractive index 1.58 (beryl, at 589.3 nm, emerald).", "Measured: refractive index 1.57 (beryl, at 589 nm, single value listed).", "Measured: refractive index 1.575 (beryl, single crystal, at 589 nm, mean index, emerald variety).", "Measured: size of the birefringence 0.006 (beryl, at 589 nm, uniaxial negative).", "Measured: size of the birefringence 0.006 (beryl, aquamarine and emerald)."], "ground_state": {"method": "r²SCAN", "program": "dft", "energy_above_hull_meV_per_atom": 0, "magnetic_order": "none"}, "notes_on_the_results": {"notes": ["Every transition is moved up by 1.10 eV, which makes the least direct gap 7.32 eV, as in HSE06. The band gap in HSE06 is 7.23 eV, and without phonons nothing is absorbed between the two.", "The transition across r²SCAN's least direct gap, at Γ, is forbidden or nearly so: its Kane energy 2|p|²/m is under 0.01 eV. The first transition at that point whose mean Kane energy is 1 eV or more lies 1.09 eV higher.", "Direct absorption that is under 1 per μm, but can still matter in a thick piece, begins at the least direct gap of 7.32 eV.", "Some polarisation reaches 1 per μm at 8.11 eV, and at 8.40 eV all of them do, a spread of 0.30 eV. By axis, it is first reached at 8.40 eV across c and 8.11 eV along c.", "Up to 14 eV, the mean ε₂, smoothed by 0.1 eV, has a peak of 3.3 at 12.3 eV."]}, "run_times": {"this_property": ["HSE06 single point with band energies (58 atoms, 2×2×2 k-mesh, bands at 2 k-points): 70 s on 16 vCPUs (Intel Xeon).", "r²SCAN single point with independent-particle optics (58 atoms, 3×3×3 k-mesh, 308 bands, k·p interpolation between the k-points): 2.2 min on 4 vCPUs (AMD EPYC).", "r²SCAN single point with independent-particle optics (58 atoms, 3×3×3 k-mesh, 1 k-point for the optics, 109 empty bands): 17 s on 16 vCPUs (AMD EPYC).", "Together these used 32 vCPU-minutes."]}}